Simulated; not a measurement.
{"series": "Core levels after a step on hydroxylated monoclinic HfO₂(-111), with 2.3 terminal OH and 2.3 bridging OH per nm²: first M(C₅H₅)(NMe₂)₃ binds at O–H and loses NMe₂ as HNMe₂; and in this step the grafted group loses NMe₂ as HNMe₂ to another O–H", "what_changes": "the central atom M", "about": "These values are gathered from the members' own records, and the series may have further members that aren't given here. A pair of members is compared in the methods that have both. The methods disagree on it if two put it in opposite orders, each by more than any stated margin, and it's otherwise too close to tell if one is within that margin. Signs are counted likewise. A percentage is null where the mean size is within the margin. Agreement between methods doesn't show that they're right.", "quantities": [{"quantity": "N 1s binding energy from the clean face's vacuum level, in eV", "methods_and_checks": ["Plane-wave PAW DFT in VASP 6.6.1, as the difference of total energies with and without a core hole, corrected on a surface for the hole's periodic images. Each functional takes the same structure, which r²SCAN+rVV10 in our DFT code relaxed, mostly from a learned potential's proposal. Each element's binding energies are tied to one measured line, so the functionals' agreement on their size shows little, and it's their changes between members that test them. The runs have a frozen core, and on our test molecules r²SCAN's 2p shifts of Al, Si, P and S were on average 6 to 7% larger than all-electron PySCF's, by up to 0.6 eV, and some metals' were off by as large a share or more. A small shift whose initial- and final-state parts nearly cancel can be off by a larger one. A member with unlike atoms of an element gives the sort that its note names. Unless the quantity names an element, that atom can be of another element from one member to the next, as the one that binds comes first. Outside metals each face has its own zero, its vacuum level, so a change of binding energy between faces includes that of their potentials, and spectra wouldn't show it as it stands. Members can differ in their site and coverage, and their own records have the known errors."], "members": [{"member": "Hf", "note": "1s of N in C7H11HfN, bonded to 2 C and Hf, and to Hf of the surface; its sort is unchecked against measurements", "r²SCAN": 403.08, "HSE06": 403.16, "PBEsol": 403.24}, {"member": "Zr", "note": "1s of N in C7H11NZr, bonded to 2 C and Zr, and to Hf of the surface; its sort is unchecked against measurements", "r²SCAN": 403.01, "HSE06": 403.1, "PBEsol": 403.18}], "agreement": {"margin": 0.1, "all methods": {"on_each_member's_sign": {"agree": 2, "disagree": 0}, "on_each_pair's_order": {"agree": 0, "disagree": 0, "too_close_to_tell": 1}}, "HSE06 against r²SCAN": {"on_each_member's_sign": {"agree": 2, "disagree": 0}, "on_each_pair's_order": {"agree": 0, "disagree": 0, "too_close_to_tell": 1}, "mean_difference": 0.085, "mean_absolute_difference_as_percent_of_the_mean_size": 0.0, "mean_absolute_difference_in_changes_between_members_as_percent_of_their_mean_size": null}, "PBEsol against r²SCAN": {"on_each_member's_sign": {"agree": 2, "disagree": 0}, "on_each_pair's_order": {"agree": 0, "disagree": 0, "too_close_to_tell": 1}, "mean_difference": 0.165, "mean_absolute_difference_as_percent_of_the_mean_size": 0.0, "mean_absolute_difference_in_changes_between_members_as_percent_of_their_mean_size": null}}}, {"quantity": "C 1s binding energy from the clean face's vacuum level, in eV", "methods_and_checks": ["Plane-wave PAW DFT in VASP 6.6.1, as the difference of total energies with and without a core hole, corrected on a surface for the hole's periodic images. Each functional takes the same structure, which r²SCAN+rVV10 in our DFT code relaxed, mostly from a learned potential's proposal. Each element's binding energies are tied to one measured line, so the functionals' agreement on their size shows little, and it's their changes between members that test them. The runs have a frozen core, and on our test molecules r²SCAN's 2p shifts of Al, Si, P and S were on average 6 to 7% larger than all-electron PySCF's, by up to 0.6 eV, and some metals' were off by as large a share or more. A small shift whose initial- and final-state parts nearly cancel can be off by a larger one. A member with unlike atoms of an element gives the sort that its note names. Unless the quantity names an element, that atom can be of another element from one member to the next, as the one that binds comes first. Outside metals each face has its own zero, its vacuum level, so a change of binding energy between faces includes that of their potentials, and spectra wouldn't show it as it stands. Members can differ in their site and coverage, and their own records have the known errors."], "members": [{"member": "Hf", "note": "1s of C in C7H11HfN, bonded to 3 H and N; its sort is unchecked against measurements", "r²SCAN": 290.37, "HSE06": 290.41, "PBEsol": 290.32}, {"member": "Zr", "note": "1s of C in C7H11NZr, bonded to 3 H and N; its sort is unchecked against measurements", "r²SCAN": 290.34, "HSE06": 290.38, "PBEsol": 290.29}], "agreement": {"margin": 0.1, "all methods": {"on_each_member's_sign": {"agree": 2, "disagree": 0}, "on_each_pair's_order": {"agree": 0, "disagree": 0, "too_close_to_tell": 1}}, "HSE06 against r²SCAN": {"on_each_member's_sign": {"agree": 2, "disagree": 0}, "on_each_pair's_order": {"agree": 0, "disagree": 0, "too_close_to_tell": 1}, "mean_difference": 0.04, "mean_absolute_difference_as_percent_of_the_mean_size": 0.0, "mean_absolute_difference_in_changes_between_members_as_percent_of_their_mean_size": null}, "PBEsol against r²SCAN": {"on_each_member's_sign": {"agree": 2, "disagree": 0}, "on_each_pair's_order": {"agree": 0, "disagree": 0, "too_close_to_tell": 1}, "mean_difference": -0.05, "mean_absolute_difference_as_percent_of_the_mean_size": 0.0, "mean_absolute_difference_in_changes_between_members_as_percent_of_their_mean_size": null}}}, {"quantity": "shift from the substrate's own line, of a surface atom that the species has changed, in eV", "methods_and_checks": ["Plane-wave PAW DFT in VASP 6.6.1, as the difference of total energies with and without a core hole, corrected on a surface for the hole's periodic images. Each functional takes the same structure, which r²SCAN+rVV10 in our DFT code relaxed, mostly from a learned potential's proposal. Each element's binding energies are tied to one measured line, so the functionals' agreement on their size shows little, and it's their changes between members that test them. The runs have a frozen core, and on our test molecules r²SCAN's 2p shifts of Al, Si, P and S were on average 6 to 7% larger than all-electron PySCF's, by up to 0.6 eV, and some metals' were off by as large a share or more. A small shift whose initial- and final-state parts nearly cancel can be off by a larger one. A member with unlike atoms of an element gives the sort that its note names. Unless the quantity names an element, that atom can be of another element from one member to the next, as the one that binds comes first. Outside metals each face has its own zero, its vacuum level, so a change of binding energy between faces includes that of their potentials, and spectra wouldn't show it as it stands. Members can differ in their site and coverage, and their own records have the known errors."], "members": [{"member": "Hf", "note": "1s of surface O bonded to Hf, and to Hf of the species; its sort is unchecked against measurements", "r²SCAN": -1.21, "HSE06": -1.26, "PBEsol": -1.17}, {"member": "Zr", "note": "1s of surface O bonded to Hf, and to Zr of the species; its sort is unchecked against measurements", "r²SCAN": -1.26, "HSE06": -1.31, "PBEsol": -1.22}], "agreement": {"margin": 0.1, "all methods": {"on_each_member's_sign": {"agree": 2, "disagree": 0}, "on_each_pair's_order": {"agree": 0, "disagree": 0, "too_close_to_tell": 1}}, "HSE06 against r²SCAN": {"on_each_member's_sign": {"agree": 2, "disagree": 0}, "on_each_pair's_order": {"agree": 0, "disagree": 0, "too_close_to_tell": 1}, "mean_difference": -0.05, "mean_absolute_difference_as_percent_of_the_mean_size": 4.0, "mean_absolute_difference_in_changes_between_members_as_percent_of_their_mean_size": null}, "PBEsol against r²SCAN": {"on_each_member's_sign": {"agree": 2, "disagree": 0}, "on_each_pair's_order": {"agree": 0, "disagree": 0, "too_close_to_tell": 1}, "mean_difference": 0.04, "mean_absolute_difference_as_percent_of_the_mean_size": 3.2, "mean_absolute_difference_in_changes_between_members_as_percent_of_their_mean_size": null}}}]}